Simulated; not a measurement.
{"formula": "Ni2ZrAl", "space_group": "Fm-3m", "property": "relaxed structure and ground state", "method": {"name": "MS2", "program": "VASP 6.6.1", "in_general": "The crystal is relaxed with density functional theory in VASP, a plane-wave PAW code, using MS2, a meta-GGA functional, with spin. DFT starts from a learned potential's guess (PET-MAD or PET-OMat) where that lies near the starting structure, and from the starting structure too where the guess goes far. A few collinear magnetic orders are tried wherever a moment survives, and the relaxation keeps the starting symmetry unless such an order lowers it. All this is at 0 K, for perfectly ordered crystals, without zero-point energy, spin–orbit coupling, a Hubbard U or long-range dispersion forces. VASP gives the energies, forces and stresses, and our own optimiser moves the atoms and the cell, with the stress corrected for the finite cutoff. In our tests, runs on one structure settled in states up to 0.17 eV per atom apart, and volumes were up to 8% too small.", "caveats": ["In our tests on magnetic metals, MS2's runs in VASP on one structure settled in states up to 0.17 eV per atom apart."]}, "structure": {"cell": {"a": 6.076}, "sites": [["Ni", "8c", 0.25, 0.25, 0.25], ["Zr", "4a", 0, 0, 0], ["Al", "4b", 0.5, 0.5, 0.5]], "relaxed_in": "MS2", "starting_structure": "a calculated one from the Materials Project", "before_relaxation": {"space_group": "Fm-3m", "cell": {"a": 6.08}, "sites": [["Ni", "8c", 0.25, 0.25, 0.25], ["Zr", "4a", 0, 0, 0], ["Al", "4b", 0.5, 0.5, 0.5]]}}, "values": {"volume_Å3_per_atom": 14.02, "density_g_per_cm3": 6.97, "formation_energy_eV_per_atom": -0.571, "band_gap_eV": 0.0, "magnetic_order": "antiferromagnetic", "net_spin_moment_μB_per_formula_unit": 0.0, "largest_atomic_spin_moment_μB": 0.42}, "notes_on_the_results": {"notes": ["Relaxed Ni₂ZrAl: space group Fm-3m, 4 atoms in the primitive cell, 14.02 Å³ per atom, 6.97 g/cm³", "Neighbours: Ni has 4 Zr at 2.63 Å, 4 Al at 2.63 Å and 6 Ni at 3.04 Å. Zr has 8 Ni at 2.63 Å and 6 Al at 3.04 Å. Al has 8 Ni at 2.63 Å and 6 Zr at 3.04 Å.", "Formation energy: −0.571 eV per atom, from ferromagnetic fcc Ni (space group Fm-3m), hcp Zr (space group P6_3/mmc) and fcc Al (space group Fm-3m).", "Magnetism: antiferromagnetic, with no net moment. Spins are opposed in half of the Ni–Ni pairs at 3.04 Å and in half at 4.30 Å. The spins form (111) layers 1.8 Å apart, two up and two down. The moments within atomic spheres, whose radii are about 0.4 of each atom's shortest bond and so grow with it, are Ni ±0.42 μB. DFT often gives a metal weak moments that the real one lacks, so these may not be real.", "This is the lowest state found from seven collinear starts. On the structure relaxed from parallel spins, rougher runs with fewer k-points give the states these energies in meV per Ni, by the share of Ni–Ni pairs that are opposed: this order (half at 3.04 Å), −1.8; parallel, 0; no moments, +1.0. With each relaxed and with the full k-points, this state lies 9.0 meV per Ni below parallel spins.", "This order strains the crystal by up to 1.0% and shifts atoms by up to 0.06 Å, which is averaged out in the structure above.", "Band gap (MS2): none, so it is a metal. The density of states at the Fermi level, averaged over about 0.1 eV, is 0.33 per eV per atom."]}, "run_times": {"this_calculation": ["VASP, MS2 single point, 13 runs (light settings): from 54 s (4 atoms, 432 k-points) to 20 min (8 atoms, 256 k-points, spin-polarised) on 4 vCPUs (AMD EPYC), summing to 92 min.", "VASP, MS2 single point (8 atoms, 1,372 k-points, spin-polarised): 16 min on 16 vCPUs (Intel Xeon).", "The learned potential PET-OMat, finite-difference Hessian to precondition DFT's relaxation, 7 runs: from 9 s to 13 s (both of those: 4 atoms) on 4 vCPUs (AMD EPYC), summing to 77 s.", "VASP, MS2 relaxation, 7 runs: from 6.2 min (4 atoms, 7×7×7 k-mesh, spin-polarised, 3 steps) to 52 min (4 atoms, 2,000 k-points, spin-polarised, 7 steps) on 16 vCPUs, summing to 2.2 h.", "VASP, MS2 single point with band energies (8 atoms, 1,372 k-points, bands at 98 k-points, spin-polarised): 18 min on 16 vCPUs (AMD EPYC).", "Together these used 51 vCPU-hours."]}}